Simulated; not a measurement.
{"formula": "Ti3RhN", "space_group": "Cmcm", "property": "vacancy", "of": {"defect": "Rh vacancy", "charge": 0}, "method": {"name": "r²SCAN supercell, relaxed in a fixed cell", "program": "dft", "known_error": "In 25 pure metals the vacancy's energy was 0.3 eV from the measured one on average and up to 1.1 eV off; no alloy or metallic compound was checked, and of magnetic compounds only two oxides, whose O vacancies were 0.3 and 0.9 eV too high."}, "notes": ["It is in a supercell of 80 atoms that repeats every 10.1 Å.", "In the compound the chemical potential of Rh is at most its element's, and wherever it is lower, the vacancy costs less by as much."], "structure": {"cell": {"a": 2.981, "b": 10.951, "c": 8.192}, "sites": [["Ti", "4c", 0, 0.0487, 0.25], ["Ti", "8f", 0, 0.3745, 0.0544], ["Rh", "4c", 0, 0.7446, 0.25], ["N", "4a", 0, 0, 0]], "relaxed_in": "r²SCAN", "starting_structure": "a calculated one from the Alexandria database"}, "values": {"formation_energy_with_its_atom_put_in_its_element_eV": 3.4, "the_same_with_no_atom_moved_eV": 3.57, "element_as": "fcc Rh (space group Fm-3m)", "change_of_net_moment_muB": 0.0}, "ground_state": {"method": "r²SCAN", "program": "dft", "energy_above_hull_meV_per_atom": 0, "magnetic_order": "none"}, "notes_on_the_results": {"notes": ["Relaxing moves the nearest atoms: 8 Ti by between 0.05 Å inwards and 0.06 Å outwards; 2 Rh by 0.06 Å outwards.", "A learned potential (PET-OMat) gave DFT its first guess, and found no other low minimum by pushing the atoms around this vacancy."]}, "run_times": {"this_property": ["The learned potential PET-OMat, relaxations of a supercell with a vacancy (79 atoms, 1 defect position): 30 s on 16 vCPUs (Intel Xeon).", "r²SCAN relaxation in a fixed cell, 2 runs (16 k-points, 4 steps): 59 s (79 atoms) and 70 s (80 atoms) on 16 vCPUs (Intel Xeon).", "r²SCAN single point, 5 runs: from 41 s (79 atoms, 16 k-points) to 5.2 min (79 atoms, 16 k-points, spin-polarised) on 16 vCPUs, summing to 14 min.", "r²SCAN single point (10 atoms, 128 k-points): 33 s on 4 vCPUs (Intel Xeon).", "Together these used 4.4 vCPU-hours.", "Its runs, timed or not, include those on the perfect crystal, but not any shared ones behind its element's energy."]}}